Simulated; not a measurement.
{"formula": "Cu2HgGeS4", "space_group": "I-42m", "property": "point defect", "of": {"defect": "interstitial H"}, "method": {"name": "HSE06 supercell at one k-point, with the atoms held where r²SCAN left them after a search in PBEsol, and corrected for its size", "program": "VASP 6.6.1, with our DFT code for the band gap and the permittivities, and pydefect 0.10.1 for the correction", "known_error": "Hydrogen's levels were 0.09 eV from measured ones on average in eight semiconductors."}, "notes": ["Only its likeliest places were calculated, so a lower one may have been missed. Only the nearest neighbours are listed, so longer bonds may be left out.", "A shallow level's depth isn't the hybrid's own, since the model takes its mass and permittivity from the study in r²SCAN.", "The remaining notes are on the crystal's structure and ground state.", "The ground state's two gaps alone don't show whether spin–orbit coupling has inverted the bands.", "r²SCAN puts Cu's and Ag's filled d levels too high, so such a compound's gap is typically 0.6 to 1.1 eV too narrow, and can close."], "caution": "Some of these results are doubtful; see the notes after them.", "structure": {"cell": {"a": 5.507, "c": 10.492}, "sites": [["Cu", "4d", 0, 0.5, 0.25], ["Hg", "2a", 0, 0, 0], ["Ge", "2b", 0, 0, 0.5], ["S", "8i", 0.2251, 0.2251, 0.365]], "relaxed_in": "r²SCAN", "starting_structure": "a measured one from the Crystallography Open Database"}, "values": {"host_band_gap_eV": 1.08, "stable_charges": [1, 0], "transition_levels": [{"charges": "+1/0", "above_valence_band_eV": 1.08, "below_conduction_band_eV": 0.0, "kind": "shallow donor"}]}, "ground_state": {"method": "r²SCAN", "program": "our DFT code", "energy_above_hull_meV_per_atom": 0, "magnetic_order": "none"}, "notes_on_the_results": {"notes": ["Charges from +1 to −1 were calculated, in a supercell of 48 atoms whose images lie 10.2 Å apart. There, at one mean-value k-point, away from Γ, VASP relaxed eleven defect structures with PBEsol, and then, with r²SCAN, the best at each charge that the defect held. A relaxation stops, often at its first step in the second functional, once it is predicted to gain under 4 meV more in the first or 8 meV in the second, and that gain is counted. One that runs out of steps may have up to 50 meV left. The size correction (after Kumagai and Oba) uses a static permittivity of 12.3 to 15.0 by axis, from our DFT code's perturbation theory with r²SCAN. That functional gives this crystal a direct gap of only 0.31 eV, so the permittivity is a rough one, from a coarse k-mesh that avoids the points of high symmetry.", "VASP then ran HSE06 on three of the defect's structures and on the perfect cell, with the atoms held. Those are the states that were stable in r²SCAN or might become so, and the hybrid hasn't tested any other charge. The valence-band top is the perfect cell's highest level, moved by r²SCAN's step from its k-point to the true top, and the gap of 1.1 eV is HSE06's by our DFT code. These values leave out spin–orbit coupling, which narrows the ground state's gap by 0.03 eV.", "As the Fermi level rises through the gap, the defect's charge goes from +1 to 0. (+1/0) is shallow: no deeper state of its electron was found, and a hydrogen-like model with a calculated band mass of 0.12 free-electron masses binds it by under 0.01 eV. No negative state was found to be stable in the gap (though the crossing (+1/−1) lies only 0.17 eV inside the conduction band).", "Counting from the valence-band top, the study from r²SCAN's energies, in the same gap, has (+1/0) shallow, under 0.01 eV from the conduction-band bottom by a hydrogen-like model.", "At a charge of +1, it has 1 S at 1.38 Å.", "In HSE06 some of the charge is in a band at a charge of 0, so that state is left out.", "These further numbers aren't settled. A state at a charge of 0 isn't counted, since some of the charge is in a band. If it is counted, then by HSE06's own states, at +1, 0 and −1, (+1/0) lies 0.82 eV inside the conduction band. The energy of so spread an electron depends on the cell. At its one k-point, the perfect crystal's lowest empty level lies 1.05 eV above the conduction-band bottom, and the electron gains up to 0.14 eV by exchange with itself."]}, "run_times": {"this_property": ["Our DFT code, HSE06 single point with band energies (8 atoms, 5×5×5 k-mesh, bands at 2 k-points): 45 s on 16 vCPUs (AMD EPYC).", "Our DFT code, r²SCAN single point with band energies (8 atoms, 147 k-points, bands at 4 k-points): 6 s on 4 vCPUs (AMD EPYC).", "Our DFT code, r²SCAN DFPT permittivity and Born charges with their ground state (8 atoms, 75 k-points): 5.3 min on 4 vCPUs (AMD EPYC).", "Our DFT code, r²SCAN DFPT Γ-point phonons with their ground state (8 atoms, 75 k-points): 6.4 min on 16 vCPUs (AMD EPYC).", "pydefect, finite-size charge corrections, 16 runs: 2 to 3 s each on 4 vCPUs (Intel Xeon), summing to 33 s.", "Its runs, timed or not, include those on the perfect crystal, and the semilocal search for the defect's structures."]}}